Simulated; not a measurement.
{"formula": "ZrFeNiSi2", "space_group": "I-4m2", "property": "relaxed structure and formation energy", "method": {"name": "r²SCAN", "program": "dft", "known_error": "On magnetic metals in our tests, it missed measured formation enthalpies by 0.08 eV per atom and volumes by 2% on average. Its competing phases and elements may have used any of our builds. Put on one zero, their energies agreed within 0.13 meV per atom in nine of ten, but about one magnetic run in fifty ended in another state."}, "notes": ["A learned potential took the relaxation's first steps, and DFT finished it. No distortion of lower symmetry was looked for, except any that an order of spins or orbitals brings, so the crystal may be unstable against one.", "The hull is built from a list of measured and predicted phases of these elements, in the same method. Most of those were relaxed by a learned potential and then loosely by DFT, which in a few left the potential's cell as it was.", "In our tests the cohesive energies of 22 transition metals missed by 0.4 eV per atom on average, and a compound carries its elements' errors in proportion.", "The states at the Fermi level are averaged over about 0.1 eV.", "Our list of phases has no other structure of this formula, so none was compared.", "r²SCAN puts the magnetic metals Cr, Fe and Co too low in energy beside many of their compounds, so one that has been made can seem unstable, most of all where that element is among its competing phases. In our tests, the formation energies of CoSb, Co₂P, Zr₂Co, HfCo₂, FeGe, FeSi and Cr₃Si lay about 0.1 to 0.2 eV per atom above measured ones, but those of Pt's alloys with Cr or Fe (CrPt₃, FePt, FePt₃ and Fe₃Pt) lay about as far below.", "A non-collinear magnetic order, of which none was calculated, may be lower.", "r²SCAN can give a metal moments that are too large, or that the real one lacks, and can choose the wrong order."], "caution": "Some of these results are doubtful; see the notes after them.", "structure": {"cell": {"a": 3.766, "c": 9.651}, "sites": [["Zr", "2a", 0, 0, 0], ["Fe", "2c", 0, 0.5, 0.25], ["Ni", "2d", 0, 0.5, 0.75], ["Si", "4e", 0, 0, 0.3786]], "relaxed_in": "r²SCAN", "before_relaxation": {"source": "a calculated one from the Alexandria database", "space_group": "I-4m2", "cell": {"a": 3.758, "c": 9.745}, "sites": [["Zr", "2a", 0, 0, 0], ["Fe", "2c", 0, 0.5, 0.25], ["Ni", "2d", 0, 0.5, 0.75], ["Si", "4e", 0, 0, 0.3792]]}}, "values": {"formation_energy_eV_per_atom": -0.678, "energy_above_hull_meV_per_atom": 25, "cohesive_energy_eV_per_atom": 5.55, "band_gap_eV": 0.0, "states_at_fermi_level_per_eV_per_atom": 0.45, "unenhanced_sommerfeld_coefficient_mJ_per_K2_per_mol_of_atoms": 1.06, "density_g_per_cm3": 6.35, "volume_Å3_per_atom": 13.69, "magnetic_order": "antiferromagnetic", "kind_of_order_is_decided_in_this_method": true, "net_moment_μB_per_formula_unit": 0.0, "dimensions_of_bonding": 3, "is_polar": false, "nearest_neighbours_Å": {"Fe–Si": 2.26, "Ni–Si": 2.26, "Zr–Si": 2.91}, "neighbours": {"Zr": "8 Si at 2.91 Å, 4 Fe at 3.06 Å, 4 Ni at 3.06 Å and 4 Zr at 3.77 Å [2 more Si at 3.65 Å]", "Fe": "4 Si at 2.26 Å, 4 Ni at 2.66 Å and 4 Zr at 3.06 Å [distorted cuboctahedron]", "Ni": "4 Si at 2.26 Å, 4 Fe at 2.66 Å and 4 Zr at 3.06 Å [distorted cuboctahedron]", "Si": "2 Fe at 2.26 Å, 2 Ni at 2.26 Å, 1 Si at 2.34 Å and 4 Zr at 2.91 Å"}, "shortest_distances_of_other_pairs_Å": {"Fe–Fe": 3.77, "Ni–Ni": 3.77}, "lowest_mixture_of_other_formulas": [{"formula": "ZrFe2Si2", "space_group": "I4/mmm", "share_of_atoms": 0.5, "formation_energy_eV_per_atom": -0.563, "structure_is_from": "the Materials Project"}, {"formula": "ZrNi2Si2", "space_group": "I4/mmm", "share_of_atoms": 0.5, "formation_energy_eV_per_atom": -0.844, "structure_is_from": "the Materials Project"}], "energy_above_that_mixture_meV_per_atom": 25}, "notes_on_the_results": {"notes": ["The formation energy is relative to ω-Zr (lower in r²SCAN than its usual form), ferromagnetic bcc Fe, ferromagnetic fcc Ni and diamond Si.", "In its magnetic order, a distortion strains the crystal by up to 0.2%, which is averaged out in the structure that is given."]}, "run_times": {"relaxation_and_ground_state": ["The learned potential PET-OMat, first guess at the structure, which DFT may not use (5 atoms): 9 s on 4 vCPUs (AMD EPYC).", "r²SCAN single point, 10 runs: from 4 s (5 atoms, 600 k-points, light settings) to 27 s (5 atoms, 1,600 k-points, spin-polarised) on 4 vCPUs (AMD EPYC), summing to 2.4 min.", "r²SCAN single point, 7 runs (spin-polarised): from 9 s (10 atoms, 300 k-points, light settings) to 90 s (20 atoms, 576 k-points) on 16 vCPUs (AMD EPYC), summing to 4.2 min.", "r²SCAN relaxation (5 atoms, 576 k-points, spin-polarised, 7 steps): 17 s on 4 vCPUs (AMD EPYC).", "r²SCAN relaxation, 2 runs (spin-polarised, 6 steps): 21 s (10 atoms, 288 k-points) and 49 s (20 atoms, 144 k-points) on 16 vCPUs (AMD EPYC).", "r²SCAN single point with band energies (10 atoms, 1,152 k-points, bands at 451 k-points, spin-polarised): 70 s on 16 vCPUs (AMD EPYC).", "Together these used 1.9 vCPU-hours."]}}